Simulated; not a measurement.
{"formula": "CaLaPuN3", "space_group": "P2_1/m", "property": "Bader charges", "method": {"name": "r²SCAN, with Bader's analysis of the density", "program": "our DFT code", "known_error": "In our tests on over 100 crystals, our DFT code's and VASP's mean charges of an element differed by 0.01 e in the median, and by about 0.3 e at most, in perchlorates, where our DFT code's match a calculation with all the electrons."}, "notes": ["Sites are numbered by element in the order of the structure's list, and are given only where an element's atoms differ by 0.05 e or more.", "A Bader charge is not an oxidation state: in a salt it's usually smaller, and in an alloy it also counts how the atoms share the space.", "Our own script averages the atoms' charges, and gives any maximum of the density on a bond between two like atoms of a non-metal or metalloid to those atoms.", "The values leave out spin–orbit coupling.", "The remaining notes are on the crystal's structure and ground state.", "A partly filled 5f shell has several states in r²SCAN, and a calculation can end in one that is up to 0.1 eV per atom above the lowest, with another gap and another ranking of the magnetic orders.", "r²SCAN puts the filled 5f levels of plutonium too high and the empty ones too low, so the real gap may be much wider than r²SCAN's.", "With spin–orbit coupling a gap in r²SCAN is usually too narrow, so it needn't be nearer the real one than the gap without.", "r²SCAN can choose the wrong magnetic order, or give one to a crystal that really has none."], "caution": "The crystal's structure or ground state is in some doubt; see the notes after the results.", "structure": {"cell": {"a": 6.182, "b": 3.601, "c": 8.811, "beta": 90.06}, "sites": [["Ca", "2e", 0.0846, 0.25, 0.3366], ["La", "2e", 0.408, 0.25, 0.6632], ["Pu", "2e", 0.7527, 0.25, 0.9967], ["N", "2e", 0.0814, 0.25, 0.8652], ["N", "2e", 0.4157, 0.25, 0.1341], ["N", "2e", 0.7398, 0.25, 0.4987]], "relaxed_in": "r²SCAN", "starting_structure": "a calculated one from the Alexandria database"}, "values": {"mean_charges_e": {"Ca": 1.46, "La": 1.77, "Pu": 1.98, "N": -1.74}, "charges_of_unlike_sites_e": {"N1": -1.68, "N2": -1.67, "N3": -1.87}, "mean_basin_volumes_Å3": {"Ca": 12.9, "La": 19.5, "Pu": 17.2, "N": 16.2}}, "ground_state": {"method": "r²SCAN", "program": "our DFT code", "energy_above_hull_meV_per_atom": 26, "magnetic_order": "ferromagnetic", "kind_of_order_is_decided_in_this_method": false}, "notes_on_the_results": {"notes": ["The remaining notes are on the crystal's structure and ground state.", "The ground state's moments on plutonium are the spins alone, without the orbital moments that spin–orbit coupling brings. The real moments on plutonium, and their order, may be quite different, or they may vanish.", "The magnetic order is undecided, since the lowest states are too close to rank with confidence.", "The gap depends on the order: in r²SCAN and on the same k-points, another state, with opposed spins and no net moment, has a gap that is 0.20 eV wider."]}, "run_times": {"this_property": ["Our DFT code, r²SCAN single point with Bader charges (12 atoms, 216 k-points, spin-polarised): 46 s on 16 vCPUs (Intel Xeon)."]}}